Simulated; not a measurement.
{"series": "Scattering at the faces of CoSi2 (fluorite), with one adsorbed Cl in the cell", "what_changes": "the face", "about": "These values are gathered from the members' own records, and the series may have further members that aren't given here. A pair of members is compared in the methods that have both. The methods disagree on it if two put it in opposite orders, each by more than any stated margin, and it's otherwise too close to tell if one is within that margin. Signs are counted likewise. A percentage is null where the mean size is within the margin. Agreement between methods doesn't show that they're right.", "quantities": [{"quantity": "the defect's cross-section, in Å²", "methods_and_checks": ["Plane-wave PAW DFT in the DFT code gave the probabilities with which the face reflects each Bloch state at the Fermi level of a half-infinite crystal into each other one. Boltzmann's equation then gave what that costs a current along the face, with the crystal's own band velocities and one mean free path for all states. Nothing is fitted. Structures were relaxed in r²SCAN (with rVV10 under a sheet), in cells about 1 nm wide, but for steps and ordered layers. A learned potential first relaxed any defects and roughness, and annealed or melted any cover that was laid at random, which may have ordered. All methods share those structures. Faces and their endings were chosen by their geometry, and not by their energies. drift_lost is 0 for a face that keeps every electron's velocity along it, and 1 for a diffuse one, and it passes 1 where electrons are turned back. One minus it is the specularity that gives a thick film the same resistivity under Fuchs' boundary condition on this crystal's own Fermi surface. That isn't the one that the free-electron formula would fit, nor the share that keeps its wavevector. The added resistivity times the thickness is for one such face on a film that is much thicker than the mean free path, and doesn't depend on that path. Both are means over the current's directions in the face, unless one is named. A point defect's cross-section is the rise in drift_lost over the flat bare face's, times the area for each defect. The atoms are frozen. Left out are roughness on scales beyond the cell, any conduction by surface states or by a covering layer itself, collisions while an electron lingers at the face, and a thin film's own quantised bands. This method missed its lab check. The main method differed from 14 measured rises in resistivity of thin single-crystal films, of 6 elemental metals, by a factor of 1.8 on average (all too low), with a guessed roughness or cover and the other face diffuse. In the one magnet it was over fourfold too low. It differed from 12 measured effects of covering or roughening a face by a factor of 2.0 on average, and on differences between one metal's covers did hardly better than predicting none. Nearly all of those measurements are from one laboratory. No compound has a firm check. Earlier calculations of scattering at faces missed too. For adsorbates in eight small cells, a cutoff of 570 eV, a thicker slab and a denser self-consistent mesh each moved drift_lost by at most 1.5%, four times the summed k-points by at most 3% (but one bare face's by 7%), and a deeper and finer relaxation by at most 6%. Cells 1.5 times as wide moved it by at most 3% for four rough faces and by +13% for an oxidised one, and raised four lone adsorbates' cross-sections by 0 to 23%. A smearing of 0.2 eV can itself change a face's reflections. Quantum wave packets, in tight-binding models fitted to DFT, were run on wide unrelaxed films 4 to 10 nm thick, with a lifetime of 15 fs. Their rise over the bulk's resistivity was the following multiple of this model's for the same finite film: 1.07 to 1.4 for rough Cu(111) and Cu(100), 1.4 to 1.6 for rough Rh(111), 1.6 to 2.4 for rough Mo(100), 0.8 to 0.9 for flat Cu(111), 1.2 to 1.3 for flat Rh(111), and 1.6 to 1.9 for flat Mo(100). On flat Cu(100) they gave a rise of 2 to 4%, where this model gives under 0.5%."], "members": [{"member": "CoSi2(111), ending in Si that lies 0.77 Å above the next layer, of Co", "note": "It has one in each 147 Å².", "r²SCAN": 26.7, "PBEsol": 24.7, "LAK": 27.6}, {"member": "CoSi2(100), ending in Si", "note": "It has one in each 113 Å². In this cell the flat bare face is reconstructed, with its outermost atoms 0.23 Å rms off the crystal's period. It may differ in another cell or when warm.", "r²SCAN": 3.8, "PBEsol": 3.2, "LAK": 4.1}, {"member": "CoSi2(110)", "note": "It has one in each 120 Å². In this cell the flat bare face is reconstructed, with its outermost atoms 0.06 Å rms off the crystal's period. It may differ in another cell or when warm.", "r²SCAN": 26.4, "PBEsol": 25.2, "LAK": 28.2}], "agreement": {"margin": 1.5, "all methods": {"on_each_member's_sign": {"agree": 3, "disagree": 0}, "on_each_pair's_order": {"agree": 2, "disagree": 0, "too_close_to_tell": 1}}, "PBEsol against r²SCAN": {"on_each_member's_sign": {"agree": 3, "disagree": 0}, "on_each_pair's_order": {"agree": 2, "disagree": 0, "too_close_to_tell": 1}, "mean_difference": -1.27, "mean_absolute_difference_as_percent_of_the_mean_size": 6.7, "mean_absolute_difference_in_changes_between_members_as_percent_of_their_mean_size": 6.1}, "LAK against r²SCAN": {"on_each_member's_sign": {"agree": 3, "disagree": 0}, "on_each_pair's_order": {"agree": 2, "disagree": 0, "too_close_to_tell": 1}, "mean_difference": 1.0, "mean_absolute_difference_as_percent_of_the_mean_size": 5.3, "mean_absolute_difference_in_changes_between_members_as_percent_of_their_mean_size": 6.6}}}, {"quantity": "the rise in resistivity times thickness for one defect on each nm², in µΩ cm nm", "methods_and_checks": ["Plane-wave PAW DFT in the DFT code gave the probabilities with which the face reflects each Bloch state at the Fermi level of a half-infinite crystal into each other one. Boltzmann's equation then gave what that costs a current along the face, with the crystal's own band velocities and one mean free path for all states. Nothing is fitted. Structures were relaxed in r²SCAN (with rVV10 under a sheet), in cells about 1 nm wide, but for steps and ordered layers. A learned potential first relaxed any defects and roughness, and annealed or melted any cover that was laid at random, which may have ordered. All methods share those structures. Faces and their endings were chosen by their geometry, and not by their energies. drift_lost is 0 for a face that keeps every electron's velocity along it, and 1 for a diffuse one, and it passes 1 where electrons are turned back. One minus it is the specularity that gives a thick film the same resistivity under Fuchs' boundary condition on this crystal's own Fermi surface. That isn't the one that the free-electron formula would fit, nor the share that keeps its wavevector. The added resistivity times the thickness is for one such face on a film that is much thicker than the mean free path, and doesn't depend on that path. Both are means over the current's directions in the face, unless one is named. A point defect's cross-section is the rise in drift_lost over the flat bare face's, times the area for each defect. The atoms are frozen. Left out are roughness on scales beyond the cell, any conduction by surface states or by a covering layer itself, collisions while an electron lingers at the face, and a thin film's own quantised bands. This method missed its lab check. The main method differed from 14 measured rises in resistivity of thin single-crystal films, of 6 elemental metals, by a factor of 1.8 on average (all too low), with a guessed roughness or cover and the other face diffuse. In the one magnet it was over fourfold too low. It differed from 12 measured effects of covering or roughening a face by a factor of 2.0 on average, and on differences between one metal's covers did hardly better than predicting none. Nearly all of those measurements are from one laboratory. No compound has a firm check. Earlier calculations of scattering at faces missed too. For adsorbates in eight small cells, a cutoff of 570 eV, a thicker slab and a denser self-consistent mesh each moved drift_lost by at most 1.5%, four times the summed k-points by at most 3% (but one bare face's by 7%), and a deeper and finer relaxation by at most 6%. Cells 1.5 times as wide moved it by at most 3% for four rough faces and by +13% for an oxidised one, and raised four lone adsorbates' cross-sections by 0 to 23%. A smearing of 0.2 eV can itself change a face's reflections. Quantum wave packets, in tight-binding models fitted to DFT, were run on wide unrelaxed films 4 to 10 nm thick, with a lifetime of 15 fs. Their rise over the bulk's resistivity was the following multiple of this model's for the same finite film: 1.07 to 1.4 for rough Cu(111) and Cu(100), 1.4 to 1.6 for rough Rh(111), 1.6 to 2.4 for rough Mo(100), 0.8 to 0.9 for flat Cu(111), 1.2 to 1.3 for flat Rh(111), and 1.6 to 1.9 for flat Mo(100). On flat Cu(100) they gave a rise of 2 to 4%, where this model gives under 0.5%."], "members": [{"member": "CoSi2(111), ending in Si that lies 0.77 Å above the next layer, of Co", "note": "It has one in each 147 Å².", "r²SCAN": 5.04, "PBEsol": 4.58, "LAK": 5.27}, {"member": "CoSi2(100), ending in Si", "note": "It has one in each 113 Å². In this cell the flat bare face is reconstructed, with its outermost atoms 0.23 Å rms off the crystal's period. It may differ in another cell or when warm.", "r²SCAN": 0.62, "PBEsol": 0.53, "LAK": 0.67}, {"member": "CoSi2(110)", "note": "It has one in each 120 Å². In this cell the flat bare face is reconstructed, with its outermost atoms 0.06 Å rms off the crystal's period. It may differ in another cell or when warm.", "r²SCAN": 4.58, "PBEsol": 4.28, "LAK": 4.95}], "agreement": {"margin": 0.2, "all methods": {"on_each_member's_sign": {"agree": 3, "disagree": 0}, "on_each_pair's_order": {"agree": 3, "disagree": 0}}, "PBEsol against r²SCAN": {"on_each_member's_sign": {"agree": 3, "disagree": 0}, "on_each_pair's_order": {"agree": 3, "disagree": 0}, "mean_difference": -0.283, "mean_absolute_difference_as_percent_of_the_mean_size": 8.3, "mean_absolute_difference_in_changes_between_members_as_percent_of_their_mean_size": 8.4}, "LAK against r²SCAN": {"on_each_member's_sign": {"agree": 3, "disagree": 0}, "on_each_pair's_order": {"agree": 3, "disagree": 0}, "mean_difference": 0.217, "mean_absolute_difference_as_percent_of_the_mean_size": 6.3, "mean_absolute_difference_in_changes_between_members_as_percent_of_their_mean_size": 7.2}}}]}